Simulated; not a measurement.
{"formula": "CaIrBi2", "space_group": "P4/nmm", "property": "Bader charges", "method": {"name": "r²SCAN+rVV10, with Bader's analysis of the density", "program": "our DFT code", "known_error": "In our tests on over 100 crystals, our DFT code's and VASP's mean charges of an element differed by 0.01 e in the median, and by about 0.3 e at most, in perchlorates, where our DFT code's match a calculation with all the electrons."}, "notes": ["Sites are numbered by element in the order of the structure's list, and are given only where an element's atoms differ by 0.05 e or more.", "A Bader charge is not an oxidation state: in a salt it's usually smaller, and in an alloy it also counts how the atoms share the space.", "Our own script averages the atoms' charges, and gives any maximum of the density on a bond between two like atoms of a non-metal or metalloid to those atoms.", "Electrons between the atoms, as in an electride, count as an atom's unless the density has a maximum there.", "The values leave out spin–orbit coupling."], "structure": {"origin_choice": 2, "cell": {"a": 4.496, "c": 9.801}, "sites": [["Ca", "2c", 0.25, 0.25, 0.2359], ["Ir", "2a", 0.75, 0.25, 0], ["Bi", "2b", 0.75, 0.25, 0.5], ["Bi", "2c", 0.25, 0.25, 0.8373]], "relaxed_in": "r²SCAN+rVV10", "starting_structure": "a calculated one from the Alexandria database"}, "values": {"mean_charges_e": {"Ca": 1.37, "Ir": -0.95, "Bi": -0.21}, "charges_of_unlike_sites_e": {"Bi1": -0.56, "Bi2": 0.14}, "mean_basin_volumes_Å3": {"Ca": 13.8, "Ir": 23.6, "Bi": 30.8}}, "ground_state": {"method": "r²SCAN+rVV10", "program": "our DFT code", "energy_above_hull_meV_per_atom": 92, "magnetic_order": "none"}, "run_times": {"this_property": ["Our DFT code, r²SCAN+rVV10 single point with Bader charges (8 atoms, 432 k-points): 36 s on 4 vCPUs (Intel Xeon)."]}}